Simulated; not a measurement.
{"property": "core-level binding energies and their shifts (XPS)", "surface": "bare Cu₂O(111)", "species": "SiH2I2 (diiodosilane), after a reaction on the surface. It is split into H2ISi (bonded to the surface's Cu and O) and I (bonded to the surface's Cu). Within the adsorbate 1 I–Si bond opened.", "structure_from": "r²SCAN+rVV10 in our DFT code relaxed it, after a search with a learned potential. That search was for the whole adsorbate and met this product on the way, so other products may lie lower, and the barrier to it wasn't calculated.", "series": ["Core levels of the products of the adsorption of the disubstituted silanes, SiH2X2, on bare Cu₂O(111), changing the group X", "Core levels of the products of the adsorption of SiH2I2 on bare oxides, changing the oxide"], "slab": "The slab was cut from the bulk crystal, with 4 trilayers, of which the lowest 2 are held. Its back is bare and relaxed. Here its cell has 32 O, 64 Cu, Si, 2 H and 2 I in all, on 1.24 nm², which makes 0.81 of the added species per nm². This is the stoichiometric face, whose singly bonded Cu have sunk sideways, 1.6 Å from their sites, and move easily. A face without them may be more stable, and wasn't tried. The clean face is metastable, as a rearranged form of a slab of 96 atoms lies about 0.1 eV lower in r²SCAN+rVV10.", "definition": "A binding energy is the energy that takes one electron out of that atom's core shell, with the other electrons relaxed and the nuclei held, as in the main line of an X-ray photoelectron spectrum (XPS). It counts from the clean face's vacuum level, with the substrate's own lines held where they are on the clean face, as spectra are aligned in practice. A measured spectrum counts from the sample's Fermi level, and so lies several eV lower, so it's the distances between the lines here, the substrate's included, that compare with one. A shift is this line less the other, so that a positive one is a higher binding energy. Its initial-state part is the change in the depth of the shell's Kohn–Sham level without a hole, and its final-state part is the rest, which is negative where the hole is better screened. Satellites, multiplets and vibrations are left out.", "method": "Plane-wave PAW DFT in VASP 6.6.1, in r²SCAN, HSE06 and PBEsol, all on that one structure, with a cutoff of 450 eV, real-space projectors, Gaussian smearing of 0.05 eV, the Γ point, and the Coulomb kernel cut off across the vacuum. The PAW files are O, Cu, Si_GW, H and I. Each energy is the difference of two self-consistent total energies, with and without the hole (ΔSCF). The hole is spherical and has no spin, and the rest of the core is frozen. The runs have no spin. The electron leaves the slab. Our own classical correction turns the thin slab, with a hole in every cell, into a thick solid with one hole. It treats the hole as a charge in a layered dielectric (after Komsa and Pasquarello, Phys. Rev. Lett. 110, 095505, 2013), whose permittivity is the slab's own answer to a field in r²SCAN. With a hole the bands' fillings are held, with few or no empty bands, so VASP's warnings of too few bands and of their order are expected. The energy is minimised until a step gains under 3 meV, or for at most 16 steps (twice, if those still gain over 30), in PBEsol from the ground state's orbitals, and then in each other functional from the last one's. That aims at the state which grows out of the ground state, though where the hole pulls an empty level down, electrons can drift into it. Charges are Bader's, from critic2, and count the hole's own. They're only a rough guide to a shift, since a hole makes its atom's basin swell, and the border between two atoms of one element moves easily. So a species' gain of Bader electrons overstates what the hole draws from the slab, most of all where its atom is bonded to the surface. A bond here is a distance within about 0.4 Å of the sum of two covalent radii. For H that is 0.3 Å, so a line's fragment may be named without an H that bridges to the surface.", "scale": "The calculation gives only differences, so each functional is made to match one measured line of each element, which no shift depends on: Si 2p3/2 at 107.1 eV in SiH4 gas (our estimate from the 107.3 eV that Ozaki et al., 2016 give for Si 2p, which we take for the doublet's centre); I 3d5/2 at 627.56 eV in HI gas (as given by Beach, 1985); Cu 2p3/2 at 932.7 eV from the Fermi level in copper (as given by the X-Ray Data Booklet), with HSE06 made to match r²SCAN on Cu(hfac)(vtms) gas instead; O 1s at 539.9 eV in H2O gas (as given by Ozaki et al., 2016). ", "known_errors": "Our lab check was on OH, water and small molecules on oxides, half of them on TiO₂. r²SCAN missed 14 measured shifts between two lines of one element in one sample by 0.30 eV on average, or 11% of their mean size (HSE06 by 0.31 eV and PBEsol by 0.29 eV), and by 1.1 at most, and had the right sign in 14 of the 14 of 0.2 eV or more. It missed 4 distances between lines of unlike elements by 0.34 eV on average, or 0.16% (HSE06 by 0.26 eV and PBEsol by 0.53 eV), and by 0.5 at most. That met our own marks. It had no case like this one, with such a species on this sort of substrate, so these values' errors may be larger. A transition metal's own line in a compound is less sure: r²SCAN missed 6 measured shifts of Ti, Cr, Fe and Co between gases by 0.45 eV on average, or 18% (HSE06 by 0.30 eV). The scale of Cu is set in a metallic crystal, and carries over to other materials less well. On such scales r²SCAN's binding energies of gases were off from measurements by -0.1 to +0.1 eV for Sn, -1.2 to -0.3 eV for Ti, -1.1 to -0.3 eV for Cr, +0.3 to +0.4 eV for Fe and +0.2 to +0.9 eV for Co (at most 0.3%), and no other element was tested. A distance between such a line and another element's has that error too, and shifts between like compounds should be surer. On the molecules by which we chose the PAW files, r²SCAN's shifts differed on average from those of all-electron PySCF, whose whole core relaxes, by 0.18 eV for Si (7%; 6 molecules; 0.11 eV in the final-state part alone), 0.05 eV for I (1%; 3 molecules; 0.32 eV in the final-state part alone), 0.09 eV for Cu (16%; 3 molecules; 0.10 eV in the final-state part alone) and 0.03 eV for O (2%; 8 molecules; 0.05 eV in the final-state part alone). In tests on a few insulators and semiconductors, a line moved by 0.03 eV on average and 0.16 at most with the holes twice as far apart, at the same coverage (21 holes, in PBEsol); by 0.03 eV on average and 0.10 at most with a thicker slab (9 holes, in PBEsol); by 0.01 eV on average and 0.08 at most with a finer k-mesh (15 holes, in PBEsol); by 0.03 eV on average and 0.13 at most with a cutoff of 600 eV and exact projectors (9 holes, in r²SCAN). Between our thin slabs of one compound, the distance of the substrate's own lines from each other varies by up to about 0.4 eV (0.7 in SrTiO₃). No shift of a surface species from a free molecule was checked against measurements, and such a one also has the error of the face's vacuum level. The lines are for this coverage, and include the field of the species in the other cells. In three PBEsol tests outside metals, a quarter of the coverage moved a line by 0.14 to 0.37 eV, or 14 to 27% of the species' change to the vacuum level. A line also depends on its structure: bonds 0.02 Å shorter moved one molecule's Hf 4f by 0.22 eV.", "substrate": {"about": "Its own lines are of a hole on one atom near the clean slab's middle, which is only 4 Å under its outermost atoms, moved by their initial-state shifts to the mean of that element's atoms there.", "binding_energy_eV": {"Cu 2p3/2": {"r²SCAN": 937.39, "HSE06": 937.46, "PBEsol": 937.4}, "O 1s": {"r²SCAN": 535.73, "HSE06": 535.67, "PBEsol": 536.01}}, "standard_deviation_of_those_atoms'_levels_in_r²SCAN_eV": {"Cu": 0.1, "O": 0.0}, "electronic_permittivity_in_the_slab's_middle_in_r²SCAN": 9.9, "change_of_the_vacuum_level_from_the_clean_face's_in_r²SCAN_eV": -0.29}, "lines": [{"line": "Si 2p3/2", "atom": "Si1", "which_is": "Si in H2ISi, bonded to 2 H and I, and to O of the surface", "atoms_like_it_with_itself": 1, "bond_lengths_ang": {"H": [1.47, 1.47], "I": [2.58], "surface O": [1.64]}, "height_over_the_clean_face's_outermost_heavy_atom_ang": 1.6, "doubt": "Its energy was slow to settle, probably as electrons drifted into a level that the hole pulls down. So every functional's value may include some or all of that transfer, and a measured line may be split, or lie higher. ", "binding_energy_eV": {"r²SCAN": 107.01, "HSE06": 107.21, "PBEsol": 106.89}, "shifts": [{"from": "free SiH2I2's Si bonded to 2 H and 2 I", "eV": {"r²SCAN": -1.02, "HSE06": -0.86, "PBEsol": -1.08}, "initial-state_part_in_r²SCAN_eV": 0.52, "final-state_part_in_r²SCAN_eV": -1.54}], "in_r²SCAN": {"bader_charge_without_and_with_the_hole_e": [2.62, 1.76], "species'_gain_of_bader_electrons_with_the_hole": 0.46, "correction_for_the_hole's_images_already_included_eV": 2.5}}, {"line": "I 3d5/2", "atom": "I2", "which_is": "I, bonded to Cu of the surface", "atoms_like_it_with_itself": 1, "bond_lengths_ang": {"surface Cu": [2.41]}, "height_over_the_clean_face's_outermost_heavy_atom_ang": 1.7, "binding_energy_eV": {"r²SCAN": 624.34, "HSE06": 624.35, "PBEsol": 624.43}, "shifts": [{"from": "free SiH2I2's I bonded to Si", "eV": {"r²SCAN": -2.3, "HSE06": -2.3, "PBEsol": -2.22}, "initial-state_part_in_r²SCAN_eV": -0.26, "final-state_part_in_r²SCAN_eV": -2.04}], "in_r²SCAN": {"bader_charge_without_and_with_the_hole_e": [-0.41, 0.13], "species'_gain_of_bader_electrons_with_the_hole": 0.39, "correction_for_the_hole's_images_already_included_eV": 2.5}}, {"line": "I 3d5/2", "atom": "I3", "which_is": "I in H2ISi, bonded to Si, and to Cu of the surface", "atoms_like_it_with_itself": 1, "bond_lengths_ang": {"Si": [2.58], "surface Cu": [2.47]}, "height_over_the_clean_face's_outermost_heavy_atom_ang": 1.8, "binding_energy_eV": {"r²SCAN": 625.79, "HSE06": 625.84, "PBEsol": 625.76}, "shifts": [{"from": "free SiH2I2's I bonded to Si", "eV": {"r²SCAN": -0.85, "HSE06": -0.81, "PBEsol": -0.89}, "initial-state_part_in_r²SCAN_eV": 1.04, "final-state_part_in_r²SCAN_eV": -1.89}], "in_r²SCAN": {"bader_charge_without_and_with_the_hole_e": [-0.42, 0.1], "species'_gain_of_bader_electrons_with_the_hole": 0.35, "correction_for_the_hole's_images_already_included_eV": 2.53}}, {"line": "Cu 2p3/2", "atom": "Cu4", "which_is": "surface Cu bonded to O, and to I of the species", "atoms_like_it_with_itself": 2, "bond_lengths_ang": {"O": [1.88], "species I": [2.47]}, "height_over_the_clean_face's_outermost_heavy_atom_ang": -0.6, "binding_energy_eV": {"r²SCAN": 937.81, "HSE06": 937.91, "PBEsol": 937.8}, "shifts": [{"from": "the substrate's own line", "eV": {"r²SCAN": 0.42, "HSE06": 0.44, "PBEsol": 0.4}, "initial-state_part_in_r²SCAN_eV": -0.22, "final-state_part_in_r²SCAN_eV": 0.64}], "in_r²SCAN": {"bader_charge_without_and_with_the_hole_e": [0.4, 0.95], "range_of_the_like_atoms'_initial-state_shifts_from_this_one_eV": [0.0, 0.33], "correction_for_the_hole's_images_already_included_eV": 2.29}}, {"line": "O 1s", "atom": "O5", "which_is": "surface O bonded to 3 Cu, and to Si of the species", "atoms_like_it_with_itself": 1, "bond_lengths_ang": {"Cu": [1.9, 1.96, 2.03], "species Si": [1.64]}, "height_over_the_clean_face's_outermost_heavy_atom_ang": 0.1, "binding_energy_eV": {"r²SCAN": 537.12, "HSE06": 537.14, "PBEsol": 537.24}, "shifts": [{"from": "the substrate's own line", "eV": {"r²SCAN": 1.39, "HSE06": 1.47, "PBEsol": 1.23}, "initial-state_part_in_r²SCAN_eV": 0.67, "final-state_part_in_r²SCAN_eV": 0.72}], "in_r²SCAN": {"bader_charge_without_and_with_the_hole_e": [-1.44, -0.91], "correction_for_the_hole's_images_already_included_eV": 2.36}}], "agreement_of_the_functionals": {"shifts_whose_sign_they_agree_on": 5, "shifts_whose_sign_they_disagree_on": 0, "their_mean_span": "0.13 eV, or 11% of the shifts' mean size"}, "clean_face's_top_atoms'_binding_energies_in_r²SCAN_eV": ["O bonded to 3 Cu, 0.0 Å deep: 535.11", "Cu bonded to 2 O, 0.7 Å deep: 937.66", "O bonded to 4 Cu, 1.1 Å deep: 536.13", "Cu bonded to O, 1.2 Å deep: 937.54", "O bonded to 4 Cu, 2.5 Å deep: 535.58"], "structure": {"about": "In Å, with z along the outward normal. The atoms with lines are numbered, and the rest of the species and the slab's nearest atoms follow.", "cell_ang": [[11.965, 0.0, 0.0], [-5.982, 10.362, 0.0], [0.0, 0.0, 22.0]], "atoms": ["Si1 0.00 0.00 0.00", "I2 -3.35 0.18 0.04", "I3 2.57 0.09 0.20", "Cu4 2.83 0.23 -2.26", "O5 -0.24 -0.61 -1.50", "H -0.34 -0.91 1.10", "H -0.34 1.42 0.13", "O 2.38 0.77 -4.00", "Cu 0.94 -1.76 -2.45", "Cu -1.78 -1.46 -2.38", "Cu -0.82 0.84 -2.80", "Cu -3.43 0.62 -2.33", "Cu 5.43 0.16 -2.38", "Cu 3.94 -2.20 -2.42", "Cu 3.82 -0.15 -4.75", "O 5.34 1.97 -2.70", "O -0.46 2.72 -2.68", "Cu 3.97 3.13 -2.27", "Cu 0.87 -0.04 -4.70", "O 5.50 -1.55 -1.79", "O 2.28 -3.00 -2.70", "Cu 2.42 2.50 -4.69", "Cu 1.13 3.58 -2.32"]}, "run_times": ["the ground state of a slab in VASP, in PBEsol and then r²SCAN and then HSE06, with its answer to a field (101 atoms): 3,880 s on 16 vCPUs (AMD EPYC).", "a core hole of a slab in VASP, in PBEsol and then r²SCAN and then HSE06, 5 runs (101 atoms): 1,813 to 2,482 s each on 16 vCPUs (AMD EPYC, Intel Xeon)."]}